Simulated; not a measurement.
{"series": "Crystals of M(C5H5)(CF3)(CO)3 (C5H5 is c1cc[cH-]c1; CF3 is F[C-](F)F)", "what_changes": "the metal M, or the crystal's form", "about": "These values are gathered from the members' own records, and the series may have further members that aren't given here. A pair of members is compared in the methods that have both. The methods disagree on it if two put it in opposite orders, each by more than any stated margin, and it's otherwise too close to tell if one is within that margin. Signs are counted likewise. A percentage is null where the mean size is within the margin. Agreement between methods doesn't show that they're right.", "quantities": [{"quantity": "the static energy of sublimation, in kJ/mol", "methods_and_checks": ["Plane-wave PAW DFT in VASP 6.6.1, at 520 eV, without spin–orbit coupling. rev-vdW-DF2 relaxed the crystal, with its cell and in its starting symmetry unless a mode at Γ proved clearly unstable, and the free molecule. r²SCAN-D4, r²SCAN+rVV10 and, in all but the dearest crystals, PBE0-D4 are single points on those structures. The compound is taken to stay this crystal and to evaporate whole: melting, other crystal forms, the loss of a ligand and decomposition weren't calculated, so a value doesn't show that it can be sublimed. In a check against measurements, rev-vdW-DF2 met our marks for enthalpies and temperatures, but missed our mark for changes between like compounds. They're mostly halides, carbonyls, cyclopentadienyls and β-diketonates, with no amide or alkoxide. Some vibrations, single points and gases' shapes were redone after its first scores. On 69 measured crystals the enthalpy's mean error was 13% in rev-vdW-DF2, 13% in r²SCAN-D4, 19% in r²SCAN+rVV10 and 11% in PBE0-D4, with biases of +8%, +3%, +17% and +3%. Part of that is the measurements', as two of one compound differ by 13% on average, in the 39 that have several. In rev-vdW-DF2 the change between 92 like pairs was off by 14 kJ/mol (81% of its mean size), with the right sign in 40 of the 53 changes of 10 kJ/mol or more. On 29, the kelvins at which a measured pressure is reached were off by 8%, 12%, 8% and 12%, in that order of methods, and the pressures by a mean 1.0, 1.6, 1.0 and 1.7 powers of ten. For the 16 metal-organics, hypothetical packings included, log10 of the calculated pressure over the measured one averaged +1.2, +1.9, +0.1 and +2.4, and 9 M(acac)3's entropies of sublimation were 12 to 20% too high, which r²SCAN+rVV10's high enthalpies offset. Hypothetical packings were off by 24% in 25 enthalpies and 15% in 6 temperatures, in rev-vdW-DF2. The worst temperature, ZrBr4's, was off by -44%."], "members": [{"member": "Mo(C5H5)(CF3)(CO)3 in P1, COD 1518546", "rev-vdW-DF2": 94.7, "r²SCAN-D4": 90.4, "r²SCAN+rVV10": 104.3, "PBE0-D4": 87.3}, {"member": "W(C5H5)(CF3)(CO)3 in P1, hypothetical, packed as its analogue in COD 1518546", "rev-vdW-DF2": 98.7, "r²SCAN-D4": 94.7, "r²SCAN+rVV10": 108.8, "PBE0-D4": 93.0}], "agreement": {"margin": 2.0, "all methods": {"on_each_member's_sign": {"agree": 2, "disagree": 0}, "on_each_pair's_order": {"agree": 1, "disagree": 0}}, "r²SCAN-D4 against rev-vdW-DF2": {"on_each_member's_sign": {"agree": 2, "disagree": 0}, "on_each_pair's_order": {"agree": 1, "disagree": 0}, "mean_difference": -4.15, "mean_absolute_difference_as_percent_of_the_mean_size": 4.3, "mean_absolute_difference_in_changes_between_members_as_percent_of_their_mean_size": 7.5}, "r²SCAN+rVV10 against rev-vdW-DF2": {"on_each_member's_sign": {"agree": 2, "disagree": 0}, "on_each_pair's_order": {"agree": 1, "disagree": 0}, "mean_difference": 9.85, "mean_absolute_difference_as_percent_of_the_mean_size": 10.2, "mean_absolute_difference_in_changes_between_members_as_percent_of_their_mean_size": 12.5}, "PBE0-D4 against rev-vdW-DF2": {"on_each_member's_sign": {"agree": 2, "disagree": 0}, "on_each_pair's_order": {"agree": 1, "disagree": 0}, "mean_difference": -6.55, "mean_absolute_difference_as_percent_of_the_mean_size": 6.8, "mean_absolute_difference_in_changes_between_members_as_percent_of_their_mean_size": 42.5}}}, {"quantity": "the temperature at which the crystal's vapour pressure is 133 Pa, in K", "methods_and_checks": ["Plane-wave PAW DFT in VASP 6.6.1, at 520 eV, without spin–orbit coupling. rev-vdW-DF2 relaxed the crystal, with its cell and in its starting symmetry unless a mode at Γ proved clearly unstable, and the free molecule. r²SCAN-D4, r²SCAN+rVV10 and, in all but the dearest crystals, PBE0-D4 are single points on those structures. The compound is taken to stay this crystal and to evaporate whole: melting, other crystal forms, the loss of a ligand and decomposition weren't calculated, so a value doesn't show that it can be sublimed. Every method shares rev-vdW-DF2's harmonic vibrations. The crystal has no thermal expansion or disorder, which overstates the entropy of sublimation and the pressure. The gas is ideal, with one conformer and any mirror image. Above its melting point the real pressure is the liquid's, which is lower. In a check against measurements, rev-vdW-DF2 met our marks for enthalpies and temperatures, but missed our mark for changes between like compounds. They're mostly halides, carbonyls, cyclopentadienyls and β-diketonates, with no amide or alkoxide. Some vibrations, single points and gases' shapes were redone after its first scores. On 69 measured crystals the enthalpy's mean error was 13% in rev-vdW-DF2, 13% in r²SCAN-D4, 19% in r²SCAN+rVV10 and 11% in PBE0-D4, with biases of +8%, +3%, +17% and +3%. Part of that is the measurements', as two of one compound differ by 13% on average, in the 39 that have several. In rev-vdW-DF2 the change between 92 like pairs was off by 14 kJ/mol (81% of its mean size), with the right sign in 40 of the 53 changes of 10 kJ/mol or more. On 29, the kelvins at which a measured pressure is reached were off by 8%, 12%, 8% and 12%, in that order of methods, and the pressures by a mean 1.0, 1.6, 1.0 and 1.7 powers of ten. For the 16 metal-organics, hypothetical packings included, log10 of the calculated pressure over the measured one averaged +1.2, +1.9, +0.1 and +2.4, and 9 M(acac)3's entropies of sublimation were 12 to 20% too high, which r²SCAN+rVV10's high enthalpies offset. Hypothetical packings were off by 24% in 25 enthalpies and 15% in 6 temperatures, in rev-vdW-DF2. The worst temperature, ZrBr4's, was off by -44%."], "members": [{"member": "Mo(C5H5)(CF3)(CO)3 in P1, COD 1518546", "rev-vdW-DF2": 347.0, "r²SCAN-D4": 330.0, "r²SCAN+rVV10": 384.0, "PBE0-D4": 318.0}, {"member": "W(C5H5)(CF3)(CO)3 in P1, hypothetical, packed as its analogue in COD 1518546", "rev-vdW-DF2": 361.0, "r²SCAN-D4": 346.0, "r²SCAN+rVV10": 401.0, "PBE0-D4": 339.0}], "agreement": {"margin": 5.0, "all methods": {"on_each_member's_sign": {"agree": 2, "disagree": 0}, "on_each_pair's_order": {"agree": 1, "disagree": 0}}, "r²SCAN-D4 against rev-vdW-DF2": {"on_each_member's_sign": {"agree": 2, "disagree": 0}, "on_each_pair's_order": {"agree": 1, "disagree": 0}, "mean_difference": -16.0, "mean_absolute_difference_as_percent_of_the_mean_size": 4.5, "mean_absolute_difference_in_changes_between_members_as_percent_of_their_mean_size": 14.3}, "r²SCAN+rVV10 against rev-vdW-DF2": {"on_each_member's_sign": {"agree": 2, "disagree": 0}, "on_each_pair's_order": {"agree": 1, "disagree": 0}, "mean_difference": 38.5, "mean_absolute_difference_as_percent_of_the_mean_size": 10.9, "mean_absolute_difference_in_changes_between_members_as_percent_of_their_mean_size": 21.4}, "PBE0-D4 against rev-vdW-DF2": {"on_each_member's_sign": {"agree": 2, "disagree": 0}, "on_each_pair's_order": {"agree": 1, "disagree": 0}, "mean_difference": -25.5, "mean_absolute_difference_as_percent_of_the_mean_size": 7.2, "mean_absolute_difference_in_changes_between_members_as_percent_of_their_mean_size": 50.0}}}]}